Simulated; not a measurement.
{"property": "hyperfine couplings of a paramagnetic defect, as ESR and ENDOR would see them", "host": "bixbyite In₂O₃", "formula": "In2O3", "defect": "Zn on a site of In next to Zn on a site of In", "symbol": "Zn_In–Zn_In", "charge": -1, "spin_S": "1/2", "lies_on": "site 1 of In's 2 kinds (6 O at a mean 2.18 Å in the crystal) and site 2 of In's 2 kinds (6 O at a mean 2.19 Å in the crystal)", "method": "Every coupling is calculated by DFT, and not measured, in the plane-wave PAW program VASP 6.6.1 (a patched build), with the tensors as in Szász, Hornos, Marsman and Gali (Phys. Rev. B 88, 075202). Each is under its method's name: the screened hybrid HSE06; DD-PBE0, an unscreened hybrid with a share of 1/ε∞ = 0.232 of exact exchange (with ε∞ from r²SCAN in our DFT code); the meta-GGA r²SCAN; or the GGA PBEsol. With less exact exchange a trapped carrier tends to spread further. The cell has 160 sites, on r²SCAN's lattice from our DFT code, with the Γ point alone, a cutoff of 400 eV and the PAW files In_d, O and Zn_GW. The starting structure and the spin came from an earlier search over sites, shapes and spins, in r²SCAN and HSE06 in our DFT code. HSE06 relaxed it at that spin, aiming at forces under 0.05 eV/Å. Each method was then made self-consistent at that one structure and spin, from HSE06's orbitals. The contact term includes VASP's perturbative term for the core's polarisation at O, which VASP finds with a GGA's potential in every method. It leaves out the frozen core's polarisation at In and Zn. The calculation is scalar-relativistic, with no spin–orbit coupling, and so has no g shift and no orbital term. It has no vibrations either. Nuclear spins, moments and abundances are from EasySpin's table, after Stone (IAEA INDC(NDS)-0658 and 0650). For Zn the quadrupole moment is from Stone's later table (INDC(NDS)-0833).", "lab_check": "For nuclei other than transition-metal guests' own, the method passed its check against 73 measured couplings of 45 centres: HSE06's median error in a coupling's size was 7%, with 65 within 30%. DD-PBE0's was 7%, r²SCAN's 10% and PBEsol's 19%. HSE06's median error in 16 measured quadrupole couplings' sizes was 8%, and 58 of 71 centres had the point group of their source's model. Signs weren't checked, and many of the measured values were read from abstracts or from others' tables. Another 8 measured centres have no finished calculation.", "known_error": "In tests in HSE06 on a few centres, the largest coupling of the atom with the most spin changed by up to 7% in a cell twice as large (5 centres, in SiC, AlN, Si₃N₄ and HfO₂), by up to 3% with a higher cutoff and finer grids (9 centres), and by under 1% when relaxed further (10). In the first two of those tests, weaker couplings changed by up to 11% and 6%. All of those were at the Γ point. For five more centres in smaller cells of InGaZnO₄, In₂O₃ and ZnO, three of them at a mean-value point, the higher cutoff and finer grids changed none by over 4%. In narrower gaps the spin reaches further, and the errors are larger: for Se⁺ in Si, in PBEsol, 512 sites on a mesh changed the nearest Si's coupling by about 20%, and a weaker one by over a factor of two. Each PAW file was tested on a few small radicals or free ions, against all-electron X2C in PySCF in the same functional, with the coupling's operator by our own code. Each isotope below has VASP's error in a for the worst test with s-like spin, and for the worst with pure p or d spin, whose a comes from polarisation alone, where there was such a test. Those errors are percentages of the all-electron HSE06 value, and a positive one lies on the side away from zero. With p or d spin, much of r²SCAN's and PBEsol's difference from HSE06 in a is this error in the core's treatment, so b and the atoms' spins compare the functionals more fairly. The field gradients weren't tested in that way. Quadrupole couplings of B, Zn, Ga, Ge and In may be somewhat off. Searching 61 defects again, with three times the random moves, found a lower state at 7 of their 183 stable charges (4%).", "definitions": "Couplings are for H = S·A·I, with the state's whole spin S, and include the sign of the isotope's magnetic moment. The isotropic part a is the contact term. The axial part b is half of the dipolar principal value of largest size, so an axial tensor has a + 2b along its axis and a − b across it. At g = 2, 28.0 MHz splits a line by 1 mT. Vzz is the electric field gradient's principal value of largest size, and η is |Vxx − Vyy|/|Vzz|. In the methods other than HSE06, b and Vzz are from the principal values whose axes lie nearest to HSE06's. An atom's spin is the net spin, in electrons, of all the space that is nearer to it than to any other atom, so a vacancy's is shared among its neighbours. The parts by angular momentum are those within its PAW sphere, which misses much of a diffuse orbital and can take in some of a neighbour's. Places are in Å from the defect's middle. They and the axes are in the Cartesian frame of the primitive cell below. A small v is a vacancy.", "notes": ["In the search this charge was never the lowest, at any Fermi level in the gap, so it would be seen only out of equilibrium, as after light or irradiation."], "structure_in_HSE06": {"in_words": "One Zn lies on a 6-fold site of In, with 6 O at 2.07 to 2.25 Å. One Zn lies on a 6-fold site of In, with 6 O at 2.05 to 2.58 Å. Those two atoms are 4.10 Å apart.", "atoms_as_element_x_y_z_spin": ["Zn 0.02 -1.38 1.51 0.00", "Zn -0.02 1.38 -1.51 0.00", "O 0.93 2.69 -2.77 0.00", "O 0.91 -2.42 -0.04 0.00", "O -1.07 -0.33 0.10 0.75", "O -1.40 0.29 -2.69 0.04", "O -1.46 2.54 -0.46 0.00", "O 1.36 -2.51 2.71 0.00", "O 1.28 2.20 -0.02 0.00", "O 1.34 -0.07 -2.36 0.01", "O 1.29 0.26 2.26 0.00", "O -1.41 -2.90 2.27 0.00", "O -1.50 -0.11 2.58 0.18"]}, "spin_on_all_atoms_by_element": {"HSE06": {"In": -0.02, "O": 1.01, "Zn": 0.01}, "DD-PBE0": {"In": -0.02, "O": 1.01, "Zn": 0.01}, "r²SCAN": {"In": -0.02, "O": 0.98, "Zn": 0.04}, "PBEsol": {"In": -0.01, "O": 0.95, "Zn": 0.06}}, "isotopes": {"⁶⁷Zn": {"I": "5/2", "γ/2π_MHz/T": 2.669, "Q_barn": 0.122, "natural_abundance_percent": 4.1, "tests_on_radicals": {"with s-like spin": {"all_electron_a_in_HSE06_MHz": 577, "VASP's_error_percent": {"HSE06": -2, "r²SCAN": -1, "PBEsol": 0}}, "VASP's_error_in_b_in_HSE06_percent": 3}}, "¹⁷O": {"I": "5/2", "γ/2π_MHz/T": -5.774, "Q_barn": -0.0256, "natural_abundance_percent": 0.038, "tests_on_radicals": {"with s-like spin": {"all_electron_a_in_HSE06_MHz": -275, "VASP's_error_percent": {"HSE06": 3, "r²SCAN": 15, "PBEsol": 6}}, "with pure p spin": {"all_electron_a_in_HSE06_MHz": -58.8, "VASP's_error_percent": {"HSE06": 5, "r²SCAN": 69, "PBEsol": 19}}, "VASP's_error_in_b_in_HSE06_percent": 2}}, "¹¹⁵In": {"I": "9/2", "γ/2π_MHz/T": 9.386, "Q_barn": 0.77, "natural_abundance_percent": 95.71, "tests_on_radicals": {"with s-like spin": {"all_electron_a_in_HSE06_MHz": 3007, "VASP's_error_percent": {"HSE06": -3, "r²SCAN": 0, "PBEsol": 1}}, "with pure p spin": {"all_electron_a_in_HSE06_MHz": -489, "VASP's_error_percent": {"HSE06": -3, "r²SCAN": 2, "PBEsol": -2}}, "VASP's_error_in_b_in_HSE06_percent": 0}}}, "about_the_shells": "No symmetry was imposed on the runs. The approximate point group has those of the crystal's operations that keep the nearby atoms within 0.07 Å (0.2 Å in a flexible network, if its bonds match), and the main spins and their couplings within 15%, in HSE06 or on a mesh if one was run. Spins and tensors are averaged over it, since the supercell and its k-point often have less symmetry than the defect. Where they split like nuclei by more than that, the group found is too low. A shell is the nuclei of one element that lie about as far from the defect's middle and whose principal values match within about 5% of the largest, by symmetry or by chance. Its values are their mean, and its place, neighbours and axis are those of one of them. Only the defect's own atoms, those with the most spin and the most strongly coupled are given, and none that lies nearly as close to the defect's image in the next cell. The values are for one frozen structure, whose spin can be gathered on fewer atoms than ESR finds. A real centre that hops or tunnels between like distortions shows their average, and one on another of the host's sites may differ.", "approximate_point_group": "C1", "shells": [{"nucleus": "⁶⁷Zn", "count": 1, "role": "the defect's own", "place_Å": "0.02 -1.38 1.51", "from_the_nearest_atom_with_the_most_spin_Å": 2.07, "neighbours": "6 O at 2.07 to 2.25 Å", "spin_on_each_atom": {"HSE06": 0.002, "DD-PBE0": 0.004, "r²SCAN": 0.025, "PBEsol": 0.043}, "spin_in_its_sphere_in_HSE06": {"s": -0.006, "p": -0.004, "d": 0.014}, "isotropic_a_MHz": {"HSE06": -25.3, "DD-PBE0": -25.3, "r²SCAN": -32.2, "PBEsol": -25.5}, "axial_b_MHz": {"HSE06": 1.68, "DD-PBE0": 1.76, "r²SCAN": 3.71, "PBEsol": 4.78}, "principal_values_in_HSE06_MHz": [-28.2, -25.6, -21.9], "axis_of_b_in_HSE06": "0.59 -0.31 0.75", "quadrupole_coupling_eQVzz/h_MHz": {"HSE06": 8.48, "DD-PBE0": 8.39, "r²SCAN": 5.06, "PBEsol": 3.65}, "η_in_HSE06": 0.98}, {"nucleus": "⁶⁷Zn", "count": 1, "role": "the defect's own", "place_Å": "-0.02 1.38 -1.51", "from_the_nearest_atom_with_the_most_spin_Å": 2.58, "neighbours": "5 O at 2.05 to 2.16 Å", "spin_on_each_atom": {"HSE06": 0.004, "DD-PBE0": 0.004, "r²SCAN": 0.01, "PBEsol": 0.016}, "spin_in_its_sphere_in_HSE06": {"s": -0.003, "p": -0.003, "d": 0.01}, "isotropic_a_MHz": {"HSE06": -14.4, "DD-PBE0": -14.4, "r²SCAN": -16.1, "PBEsol": -11.1}, "axial_b_MHz": {"HSE06": 1.25, "DD-PBE0": 1.29, "r²SCAN": 2.0, "PBEsol": 2.39}, "principal_values_in_HSE06_MHz": [-15.9, -15.4, -11.9], "axis_of_b_in_HSE06": "0.29 0.68 -0.67", "quadrupole_coupling_eQVzz/h_MHz": {"HSE06": 14.1, "DD-PBE0": 14.2, "r²SCAN": 14.2, "PBEsol": 14.2}, "η_in_HSE06": 0.21}, {"nucleus": "¹⁷O", "count": 1, "role": "the one with the most spin in HSE06", "place_Å": "-1.07 -0.33 0.10", "neighbours": "1 Zn at 2.07 Å and 2 In at 2.25 Å", "spin_on_each_atom": {"HSE06": 0.745, "DD-PBE0": 0.736, "r²SCAN": 0.616, "PBEsol": 0.491}, "spin_in_its_sphere_in_HSE06": {"s": 0.01, "p": 0.61}, "isotropic_a_MHz": {"HSE06": -37.8, "DD-PBE0": -36.3, "r²SCAN": -75.0, "PBEsol": -21.2}, "core's_part_of_a_in_HSE06_MHz": 97.3, "axial_b_MHz": {"HSE06": -112, "DD-PBE0": -111, "r²SCAN": -93.8, "PBEsol": -72.7}, "principal_values_in_HSE06_MHz": [-261, 74.0, 73.6], "axis_of_b_in_HSE06": "-0.42 -0.16 0.89", "quadrupole_coupling_eQVzz/h_MHz": {"HSE06": -13.0, "DD-PBE0": -12.9, "r²SCAN": -10.7, "PBEsol": -8.28}, "η_in_HSE06": 0.07}, {"nucleus": "¹¹⁵In", "count": 1, "place_Å": "-2.26 1.29 1.10", "from_the_nearest_atom_with_the_most_spin_Å": 2.25, "neighbours": "6 O at 2.14 to 2.25 Å", "spin_on_each_atom": {"HSE06": -0.009, "DD-PBE0": -0.009, "r²SCAN": -0.008, "PBEsol": -0.006}, "spin_in_its_sphere_in_HSE06": {"s": -0.007, "p": -0.007, "d": 0.002}, "isotropic_a_MHz": {"HSE06": -187, "DD-PBE0": -183, "r²SCAN": -136, "PBEsol": -107}, "axial_b_MHz": {"HSE06": -3.83, "DD-PBE0": -3.76, "r²SCAN": -2.78, "PBEsol": -1.68}, "principal_values_in_HSE06_MHz": [-195, -185, -182], "axis_of_b_in_HSE06": "-0.41 0.87 -0.28", "quadrupole_coupling_eQVzz/h_MHz": {"HSE06": -60.0, "DD-PBE0": -60.3, "r²SCAN": -62.7, "PBEsol": -69.4}, "η_in_HSE06": 0.84}, {"nucleus": "¹¹⁵In", "count": 1, "place_Å": "-2.63 -0.96 -1.40", "from_the_nearest_atom_with_the_most_spin_Å": 2.25, "neighbours": "6 O at 2.13 to 2.25 Å", "spin_on_each_atom": {"HSE06": -0.005, "DD-PBE0": -0.005, "r²SCAN": -0.004, "PBEsol": -0.002}, "spin_in_its_sphere_in_HSE06": {"s": -0.004, "p": -0.004, "d": 0.001}, "isotropic_a_MHz": {"HSE06": -91.4, "DD-PBE0": -90.2, "r²SCAN": -94.9, "PBEsol": -79.6}, "axial_b_MHz": {"HSE06": -0.9, "DD-PBE0": -0.82, "r²SCAN": -0.38, "PBEsol": 0.5}, "principal_values_in_HSE06_MHz": [-93.2, -91.2, -89.8], "axis_of_b_in_HSE06": "0.77 0.37 0.51", "quadrupole_coupling_eQVzz/h_MHz": {"HSE06": 165, "DD-PBE0": 164, "r²SCAN": 147, "PBEsol": 136}, "η_in_HSE06": 0.63}, {"nucleus": "¹⁷O", "count": 1, "place_Å": "-1.50 -0.11 2.58", "from_the_nearest_atom_with_the_most_spin_Å": 2.53, "neighbours": "3 In at 2.15 to 2.21 Å and 1 Zn at 2.25 Å", "spin_on_each_atom": {"HSE06": 0.182, "DD-PBE0": 0.186, "r²SCAN": 0.202, "PBEsol": 0.207}, "spin_in_its_sphere_in_HSE06": {"s": 0.005, "p": 0.161}, "isotropic_a_MHz": {"HSE06": -32.2, "DD-PBE0": -31.0, "r²SCAN": -38.4, "PBEsol": -20.5}, "core's_part_of_a_in_HSE06_MHz": 26.3, "axial_b_MHz": {"HSE06": -30.4, "DD-PBE0": -30.9, "r²SCAN": -32.6, "PBEsol": -31.7}, "principal_values_in_HSE06_MHz": [-92.9, -2.11, -1.58], "axis_of_b_in_HSE06": "-0.17 0.21 0.96", "quadrupole_coupling_eQVzz/h_MHz": {"HSE06": -3.04, "DD-PBE0": -3.07, "r²SCAN": -2.64, "PBEsol": -2.23}, "η_in_HSE06": 0.66}, {"nucleus": "¹¹⁵In", "count": 1, "place_Å": "-2.58 -1.65 3.62", "from_the_nearest_atom_with_the_most_spin_Å": 4.06, "neighbours": "6 O at 2.15 to 2.26 Å", "spin_on_each_atom": {"HSE06": -0.001, "DD-PBE0": -0.001, "r²SCAN": -0.001, "PBEsol": -0.001}, "spin_in_its_sphere_in_HSE06": {"s": -0.002, "p": -0.001, "d": 0.001}, "isotropic_a_MHz": {"HSE06": -44.0, "DD-PBE0": -43.6, "r²SCAN": -52.6, "PBEsol": -44.5}, "axial_b_MHz": {"HSE06": 0.84, "DD-PBE0": 0.88, "r²SCAN": 0.61, "PBEsol": 0.62}, "principal_values_in_HSE06_MHz": [-45.3, -44.4, -42.3], "axis_of_b_in_HSE06": "0.77 0.59 -0.25", "quadrupole_coupling_eQVzz/h_MHz": {"HSE06": -121, "DD-PBE0": -121, "r²SCAN": -113, "PBEsol": -113}, "η_in_HSE06": 0.83}, {"nucleus": "¹¹⁵In", "count": 1, "place_Å": "-0.05 1.21 3.62", "from_the_nearest_atom_with_the_most_spin_Å": 3.97, "neighbours": "6 O at 2.14 to 2.21 Å", "spin_on_each_atom": {"HSE06": 0.0, "DD-PBE0": 0.0, "r²SCAN": 0.0, "PBEsol": 0.001}, "spin_in_its_sphere_in_HSE06": {"s": -0.002, "d": 0.001}, "isotropic_a_MHz": {"HSE06": -43.9, "DD-PBE0": -43.2, "r²SCAN": -48.4, "PBEsol": -38.6}, "axial_b_MHz": {"HSE06": 1.06, "DD-PBE0": 1.13, "r²SCAN": 0.94, "PBEsol": 1.19}, "principal_values_in_HSE06_MHz": [-45.2, -44.7, -41.8], "axis_of_b_in_HSE06": "0.68 0.72 0.13", "quadrupole_coupling_eQVzz/h_MHz": {"HSE06": 167, "DD-PBE0": 167, "r²SCAN": 156, "PBEsol": 158}, "η_in_HSE06": 0.35}], "agreement_between_methods": {"about": "Each is against HSE06. The overlap is 1 − Σ|s − s′|/Σ(|s| + |s′|) over all atoms, and is 1 where their spins are the same. The counts and the mean are over the shells above that have a principal value of 5 MHz or more in HSE06, and the mean is of the changes' sizes, in the principal value whose axis lies nearest to that of HSE06's largest. DD-PBE0 has nearly HSE06's share of exact exchange in this host, so their agreement is little test.", "DD-PBE0": {"overlap_of_the_atoms'_spins": 0.99, "shells_with_the_same_sign_of_a": "8 of 8", "same_strongest_shell": true, "mean_change_in_the_largest_principal_value_percent": 1}, "r²SCAN": {"overlap_of_the_atoms'_spins": 0.87, "shells_with_the_same_sign_of_a": "8 of 8", "same_strongest_shell": true, "mean_change_in_the_largest_principal_value_percent": 16}, "PBEsol": {"overlap_of_the_atoms'_spins": 0.75, "shells_with_the_same_sign_of_a": "8 of 8", "same_strongest_shell": true, "mean_change_in_the_largest_principal_value_percent": 20}}, "host_crystal": {"space_group": "Ia-3", "primitive_cell_Å": ["5.0785 5.0785 5.0785", "5.0785 -5.0785 -5.0785", "-5.0785 5.0785 -5.0785"], "supercell_matrix": [[-1, 1, 0], [-1, -1, -2], [-1, -2, -1]], "nearest_image_Å": 14.4}, "run_times": ["a rough start in PBEsol or PBEsol+U, an HSE06 relaxation, and the couplings in HSE06 and then in the three other methods, in VASP (160 atoms): 6,232 s on 32 vCPUs (Intel Xeon)."]}